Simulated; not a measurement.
{"material": "amorphous SiO₂/largely crystalline HfO₂ with an oxide layer of 50% La and 50% Tm", "family": "dipole layers between amorphous silica and largely crystalline hafnia", "design": {"dopant": "La", "codopant": "Tm", "share": 50}, "added_cations_1e14_per_cm2": {"La": 3.63, "Tm": 3.63}, "method": "Learned potentials made this structure. NEP89 quenched the two films, and PET-MAD relaxed them, and then, with every mass set to 25 u, melted the middle of the stack at 5000 K, held it at 3200 K for 4.5 ps, cooled it to 1400 K in 9 ps and then to 100 K, and relaxed it. r²SCAN in our DFT code at 500 eV (PAW, Γ point, dipole correction) then relaxed it for up to 12 steps, towards 0.12 eV/Å. Atoms tagged 0 stayed where the potentials put them, and those tagged 2 moved as one body. The undoped stacks' and crystalline oxides' values were calculated beforehand in our DFT code, with the same PAW files. A threshold shift is the vacuum step of a blank, which is the same stack with a layer of HfO₂, less this stack's. The learned potential is poor for open 4f shells, so it melted Lu in place of Tm, and only the DFT relaxation tells the two apart. There Tm is trivalent, with its 4f electrons held in the core, so their levels are left out of the gap.", "check_against_measurements": "This method missed its check: for six elements, differences between mean shifts were 0.32 V off, where 0.25 was allowed and predicting no change gives 0.44. That supports a large change's direction, and not its size. The other quantities are unchecked. No measured shift was compared for Tm.", "limits": "There is no silicon channel, gate metal or fixed charge, and the layer was put at the interface by hand. The potentials have no explicit long-range electrostatics. PET-MAD's energies favour large dipoles more than r²SCAN's do, so it probably exaggerates differences between layers. The slab's free faces can set its gap. The melt's height is fixed by an assumed volume for each oxide, which the added thickness mostly repeats.", "note": "This is one small glass. Its step scatters from glass to glass by 0.6 to 1.2 V, depending on the layer, so only the mean of many is a prediction. A state's shares are as our DFT code divides it among the atoms, and another division would give other shares.", "caution": "Some of these results are doubtful; see the notes after them.", "zero_of_the_shifts": "The blank only adds HfO₂ to HfO₂, which should shift nothing, yet its vacuum step lies 0.26 ± 0.05 V from that of the stack with no layer, for an unknown cause. So the zero of these shifts is unsure by about that much, and those from the blank were mostly more negative than the measured ones.", "threshold_shift_of_all_cells_V": {"mean": -0.441, "standard_error": 0.075, "cells": 128, "mean_from_the_stack_with_no_layer": -0.177}, "r2SCAN": {"vacuum_step_hafnia_less_silica_eV": -2.37, "slab_gap_eV": 3.741, "highest_filled_state_shares": {"Si": 0.02, "O": 0.95, "Hf": 0.0, "Tm": 0.01, "La": 0.01}, "lowest_empty_state_shares": {"Si": 0.0, "O": 0.46, "Hf": 0.52, "Tm": 0.0, "La": 0.01}, "threshold_shift_V": 0.754, "largest_force_left_eV_per_angstrom": 0.101, "dopants": {"La": {"effective_coordination_number": 5.61, "oxygen_bond_angstrom": 2.443, "share_of_its_oxygens_on_Si": 0.45, "share_of_its_oxygens_on_Hf": 0.55}, "Tm": {"effective_coordination_number": 4.95, "oxygen_bond_angstrom": 2.203, "share_of_its_oxygens_on_Si": 0.6, "share_of_its_oxygens_on_Hf": 0.4}}, "Si_O_Si_bridges": 41, "oxygens_on_one_Si": 14, "O_O_bonds": 0}, "structure_from_the_learned_potentials": {"cell_angstrom": [10.5, 10.5, 29.0], "elements": "Si O Si O O O O O O Si O O O O Si Si O Si O Si O O O O Si O Si Si O O Si O O Si Si Si O O O Si O Si O O O Si Si Si Si O O O O O O O O O O O Si Si O O Si O O Si O O O O Hf O O O O O O O O O O O Hf Hf Hf O Hf O O O O O Hf Hf O O Hf O Hf O O O Hf O O O O Hf Hf O O Hf O O O O Hf Hf O O Hf Hf O O Hf O O Hf O O O Hf Hf O O O Hf O Hf O Hf O Tm Tm O O O O Tm O La O O O La La O La O Tm O O", "tags": "11101010110010101110000110000110000010011010110111100110111000100001110011112122211211121222111221212222121122212221211121121112211112211221222211111111111111111111", "positions_angstrom": [[4.834, 7.894, 11.001], [0.183, 1.172, 10.499], [2.562, 7.574, 12.54], [9.895, 1.526, 6.08], [9.134, 3.668, 19.158], [2.95, 8.216, 5.358], [3.246, 8.121, 11.151], [3.954, 6.67, 8.783], [8.549, 1.024, 12.044], [7.473, 10.428, 11.518], [7.539, 0.433, 5.312], [5.524, 9.154, 5.283], [1.108, 7.132, 11.954], [8.316, 4.594, 7.724], [6.666, 8.402, 13.317], [4.426, 3.384, 8.606], [3.727, 3.708, 12.397], [7.002, 5.229, 8.493], [2.115, 2.753, 10.233], [0.412, 2.685, 6.623], [1.203, 8.597, 7.27], [1.874, 0.763, 8.248], [1.94, 2.366, 6.207], [7.496, 5.083, 10.005], [8.545, 4.679, 11.167], [10.326, 4.081, 6.058], [7.068, 9.426, 5.754], [8.041, 10.284, 8.353], [0.317, 2.795, 8.252], [6.427, 6.737, 8.048], [9.568, 8.614, 16.665], [9.375, 7.399, 7.304], [2.1, 6.208, 6.853], [9.219, 7.242, 5.686], [4.06, 9.236, 6.013], [2.875, 1.327, 7.058], [9.336, 8.781, 18.312], [3.12, 4.274, 8.278], [8.546, 5.795, 5.361], [9.899, 1.913, 11.761], [4.074, 5.801, 16.24], [1.636, 7.568, 6.08], [5.294, 8.606, 12.407], [5.764, 4.244, 8.253], [3.341, 1.155, 11.873], [3.423, 2.602, 11.221], [8.265, 1.59, 6.189], [5.132, 7.728, 8.406], [0.455, 6.713, 10.511], [4.638, 2.938, 10.153], [7.674, 10.233, 9.914], [0.289, 7.352, 5.153], [3.415, 0.221, 6.014], [9.687, 5.842, 11.038], [5.359, 6.418, 10.96], [9.588, 9.929, 8.017], [9.409, 3.308, 11.076], [5.456, 8.635, 9.72], [7.785, 8.988, 12.281], [7.849, 1.303, 7.768], [10.303, 8.498, 8.067], [2.657, 5.803, 8.327], [1.509, 5.953, 9.501], [7.112, 9.356, 7.385], [8.732, 4.411, 6.18], [4.313, 8.902, 7.564], [8.168, 8.371, 5.152], [1.119, 1.839, 9.325], [2.618, 8.818, 13.613], [10.453, 7.995, 9.614], [4.19, 2.051, 7.704], [7.878, 3.098, 5.687], [4.133, 9.595, 18.51], [5.554, 4.325, 14.545], [2.426, 5.286, 18.379], [6.377, 9.401, 14.539], [0.768, 4.289, 23.847], [7.792, 6.483, 20.11], [4.269, 4.289, 23.847], [0.769, 9.538, 23.848], [9.521, 1.88, 21.838], [4.288, 0.517, 20.209], [4.238, 8.253, 20.066], [7.769, 9.537, 23.847], [3.58, 1.201, 16.303], [0.499, 4.542, 18.587], [5.92, 7.135, 19.565], [4.27, 9.538, 23.847], [2.693, 6.913, 19.699], [6.02, 9.855, 22.028], [6.018, 1.882, 21.838], [9.52, 9.855, 22.027], [2.56, 8.18, 18.214], [8.112, 4.833, 15.928], [8.277, 3.272, 17.251], [2.518, 8.387, 23.418], [4.266, 7.098, 23.785], [1.888, 1.553, 15.425], [9.52, 3.138, 23.42], [9.392, 1.546, 17.697], [4.27, 5.723, 22.317], [7.771, 4.288, 23.848], [7.772, 7.096, 23.788], [4.271, 1.848, 23.794], [9.491, 7.28, 19.628], [2.519, 4.607, 22.029], [9.787, 6.115, 18.037], [4.356, 5.75, 20.065], [9.52, 4.602, 22.025], [6.02, 3.138, 23.421], [9.52, 8.387, 23.419], [7.979, 1.996, 15.624], [0.769, 7.096, 23.792], [4.271, 0.476, 22.322], [2.514, 7.133, 21.834], [7.736, 1.013, 20.086], [0.77, 1.847, 23.793], [0.402, 7.792, 16.309], [9.895, 5.907, 15.977], [4.373, 4.562, 18.044], [2.521, 1.885, 21.839], [5.407, 0.803, 17.912], [9.643, 1.731, 19.657], [2.519, 3.14, 23.422], [0.755, 0.568, 20.225], [0.712, 6.188, 20.143], [2.532, 1.699, 19.757], [6.021, 4.605, 22.029], [6.02, 7.131, 21.836], [5.872, 1.862, 19.564], [6.48, 3.255, 18.212], [5.936, 5.905, 17.978], [6.041, 8.697, 18.301], [7.771, 0.473, 22.32], [0.769, 5.725, 22.318], [8.424, 7.559, 16.096], [4.114, 3.027, 19.495], [7.769, 1.846, 23.79], [0.771, 0.475, 22.321], [9.445, 10.013, 15.887], [7.772, 5.722, 22.318], [9.523, 7.13, 21.836], [6.019, 8.388, 23.417], [2.52, 9.859, 22.03], [10.285, 1.434, 15.374], [4.254, 10.405, 13.167], [2.685, 0.618, 18.12], [10.394, 3.936, 16.759], [6.612, 6.859, 13.766], [4.036, 9.614, 16.408], [5.406, 5.239, 12.574], [4.836, 1.308, 14.712], [6.962, 10.2, 16.531], [6.128, 0.6, 12.121], [7.524, 4.439, 12.434], [1.098, 5.64, 15.031], [2.935, 4.198, 14.652], [6.769, 2.45, 13.701], [3.394, 6.372, 13.304], [2.674, 7.66, 15.765], [10.443, 2.057, 13.28], [6.299, 5.972, 15.724], [3.768, 3.165, 16.752], [1.026, 2.994, 19.645]]}, "structure_after_r2SCAN": {"cell_angstrom": [10.5, 10.5, 29.0], "elements": "Si O Si O O O O O O Si O O O O Si Si O Si O Si O O O O Si O Si Si O O Si O O Si Si Si O O O Si O Si O O O Si Si Si Si O O O O O O O O O O O Si Si O O Si O O Si O O O O Hf O O O O O O O O O O O Hf Hf Hf O Hf O O O O O Hf Hf O O Hf O Hf O O O Hf O O O O Hf Hf O O Hf O O O O Hf Hf O O Hf Hf O O Hf O O Hf O O O Hf Hf O O O Hf O Hf O Hf O Tm Tm O O O O Tm O La O O O La La O La O Tm O O", "tags": "11101010110010101110000110000110000010011010110111100110111000100001110011112122211211121222111221212222121122212221211121121112211112211221222211111111111111111111", "positions_angstrom": [[4.873, 7.845, 10.931], [0.208, 1.103, 10.457], [2.619, 7.526, 12.476], [9.895, 1.526, 6.08], [9.333, 3.551, 19.026], [2.95, 8.216, 5.358], [3.296, 8.111, 11.104], [3.954, 6.67, 8.783], [8.63, 0.968, 12.045], [7.557, 10.375, 11.505], [7.539, 0.433, 5.312], [5.524, 9.154, 5.283], [1.147, 7.121, 11.919], [8.316, 4.594, 7.724], [6.76, 8.276, 13.204], [4.426, 3.384, 8.606], [3.72, 3.621, 12.367], [7.0, 5.231, 8.474], [2.114, 2.725, 10.232], [0.412, 2.685, 6.623], [1.203, 8.597, 7.27], [1.874, 0.763, 8.248], [1.94, 2.366, 6.207], [7.522, 5.093, 9.984], [8.594, 4.622, 11.098], [10.326, 4.081, 6.058], [7.068, 9.426, 5.754], [8.041, 10.284, 8.353], [0.317, 2.795, 8.252], [6.425, 6.725, 7.995], [9.705, 8.486, 16.498], [9.375, 7.399, 7.304], [2.1, 6.208, 6.853], [9.219, 7.242, 5.686], [4.06, 9.236, 6.013], [2.875, 1.327, 7.058], [9.482, 8.661, 18.146], [3.12, 4.274, 8.278], [8.546, 5.795, 5.361], [9.952, 1.878, 11.698], [4.262, 5.712, 16.156], [1.636, 7.568, 6.08], [5.382, 8.532, 12.328], [5.764, 4.244, 8.253], [3.401, 1.068, 11.791], [3.434, 2.531, 11.184], [8.265, 1.59, 6.189], [5.138, 7.713, 8.369], [0.464, 6.698, 10.493], [4.655, 2.932, 10.149], [7.695, 10.215, 9.908], [0.289, 7.352, 5.153], [3.415, 0.221, 6.014], [9.725, 5.795, 11.04], [5.378, 6.366, 10.866], [9.588, 9.929, 8.017], [9.451, 3.247, 10.973], [5.504, 8.61, 9.676], [7.889, 8.923, 12.222], [7.849, 1.303, 7.768], [10.303, 8.498, 8.067], [2.657, 5.803, 8.327], [1.514, 5.941, 9.494], [7.112, 9.356, 7.385], [8.732, 4.411, 6.18], [4.313, 8.902, 7.564], [8.168, 8.371, 5.152], [1.121, 1.822, 9.303], [2.686, 8.757, 13.564], [10.447, 7.981, 9.612], [4.19, 2.051, 7.704], [7.878, 3.098, 5.687], [4.311, 9.47, 18.371], [5.659, 4.242, 14.42], [2.615, 5.156, 18.253], [6.461, 9.201, 14.477], [0.982, 4.188, 23.688], [7.998, 6.37, 19.962], [4.484, 4.189, 23.688], [0.983, 9.438, 23.688], [9.735, 1.779, 21.678], [4.491, 0.399, 20.064], [4.431, 8.122, 19.913], [7.983, 9.436, 23.687], [3.747, 1.096, 16.196], [0.68, 4.442, 18.435], [6.128, 7.015, 19.403], [4.485, 9.437, 23.688], [2.882, 6.793, 19.543], [6.234, 9.754, 21.868], [6.232, 1.781, 21.678], [9.735, 9.754, 21.867], [2.719, 8.074, 18.089], [8.273, 4.701, 15.784], [8.474, 3.169, 17.11], [2.733, 8.287, 23.259], [4.48, 6.997, 23.626], [2.077, 1.464, 15.27], [9.734, 3.037, 23.26], [9.674, 1.458, 17.533], [4.484, 5.622, 22.158], [7.986, 4.188, 23.688], [7.986, 6.996, 23.628], [4.485, 1.747, 23.635], [9.683, 7.17, 19.453], [2.733, 4.506, 21.87], [9.957, 6.003, 17.881], [4.566, 5.638, 19.914], [9.735, 4.501, 21.866], [6.234, 3.037, 23.261], [9.735, 8.286, 23.259], [8.147, 1.86, 15.547], [0.984, 6.995, 23.632], [4.485, 0.375, 22.162], [2.728, 7.033, 21.674], [7.951, 0.895, 19.93], [0.985, 1.746, 23.634], [0.54, 7.67, 16.148], [10.057, 5.791, 15.802], [4.576, 4.458, 17.917], [2.736, 1.784, 21.68], [5.582, 0.692, 17.773], [9.865, 1.615, 19.489], [2.734, 3.039, 23.263], [0.974, 0.456, 20.083], [0.901, 6.072, 19.989], [2.747, 1.612, 19.606], [6.235, 4.505, 21.87], [6.235, 7.03, 21.676], [6.075, 1.746, 19.408], [6.689, 3.125, 18.074], [6.164, 5.777, 17.845], [6.223, 8.584, 18.159], [7.985, 0.372, 22.161], [0.983, 5.624, 22.158], [8.552, 7.439, 15.943], [4.337, 2.922, 19.385], [7.984, 1.746, 23.63], [0.985, 0.374, 22.161], [9.596, 9.893, 15.734], [7.986, 5.621, 22.159], [9.737, 7.03, 21.676], [6.234, 8.287, 23.258], [2.735, 9.758, 21.871], [10.449, 1.324, 15.253], [4.331, 10.325, 13.094], [2.866, 0.501, 18.0], [10.578, 3.841, 16.611], [6.726, 6.721, 13.584], [4.203, 9.504, 16.282], [5.453, 5.107, 12.415], [5.004, 1.204, 14.631], [7.119, 10.07, 16.39], [6.211, 0.53, 12.112], [7.584, 4.328, 12.352], [1.282, 5.535, 14.928], [3.055, 4.065, 14.592], [6.914, 2.374, 13.651], [3.482, 6.326, 13.203], [2.842, 7.544, 15.64], [10.534, 2.057, 13.195], [6.47, 5.878, 15.569], [3.932, 3.041, 16.675], [1.23, 2.876, 19.461]]}, "notes_on_the_results": {"known_limit": "Where our DFT code holds a lanthanide's 4f shell in the core, it uses pslibrary's PAW files with an added f projector. That projector was set by agreement with VASP, so a repeat in VASP isn't wholly independent. "}, "run_times": ["melt and quench of 2 cells with the learned potential PET-MAD, 64 runs (164 atoms): 2,121 to 5,505 s each on 4 vCPUs (AMD EPYC, Intel Xeon).", "r²SCAN relaxation in our DFT code, 128 runs (164 atoms): 119 to 1,366 s each on 16 vCPUs (AMD EPYC, Intel Xeon).", "HSE06 single point in our DFT code, 4 runs (164 atoms): 464 to 1,400 s each on 16 vCPUs (AMD EPYC, Intel Xeon)."]}